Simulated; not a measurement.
{"step": "cyclo[C(CHC)CHCHCHCHCH]* → cyclo[C(CHC)CHCCHCHCH]* + H*", "face": "Ru(10-11)", "about": "Part of a network of reactions for the thermal atomic layer deposition of Ru on itself. The slab was cut from the crystal at rev-vdW-DF2's lattice (a = 2.711, c = 4.276 Å), and is 6.5 Å thick, with its lowest 50% of atoms held. In rev-vdW-DF2 its surface energy is 10% above that of the lowest face that was tried, (0001). In rev-vdW-DF2's tests of this slab with Cl, CO and an adatom, a finer k-mesh than the energies' moved an energy of adsorption by up to 0.02 eV (1.0%), a wider cell (where the site was the same) by 0.008 eV (0.4%), and more held layers by 0.09 eV (4.8%), where the percentages are of those energies' mean size.", "method": "Plane-wave PAW DFT in our DFT code. rev-vdW-DF2 made the structures and vibrations, from starts that learned potentials proposed, and r²SCAN+rVV10, optB88-vdW and RPBE are single points on those structures. optB88-vdW is close kin to rev-vdW-DF2, so their agreement shows little, and RPBE has no dispersion, so it binds large fragments too weakly. A star marks what is adsorbed. Each fragment is alone in its cell on a clean face, where a film that grows is crowded and rough. Energies are electronic, with no zero-point energy unless they say so. The slab is Ru56, with its lowest 28 atoms held, in a cell of 0.93 nm² by 22.5 Å, with a dipole correction. Its k-mesh is 2×2 shifted for structures and 3×3 for energies, which are extrapolated from a Gaussian smearing of 0.2 eV. Each energy had a search for lower electronic states. rev-vdW-DF2's also tested for a magnet, and the other methods have spin only where it found one. Wavenumbers are with the slab held still, so by the reduced mass the stretch of a bond to one of its atoms is too low, by up to about half where that atom is much the lighter. Reactants and products are each at their lowest found, and apart, from runs that aren't among those timed here. Atoms count as bonded within 1.22 times the sum of their covalent radii plus 0.1 Å, and hollows of different stacking aren't told apart.", "search": "The learned potential PET-MAD began 18 scans and 40 guesses with the bonds half made, and refined the lowest, which it also tried at 24 other places. Another learned potential climbed from 32 copies of the lowest tops. DFT tried 2 of the lowest paths, and a lower one may exist. Moves between sites and conformers are taken to be faster than the step. One calculator jumped between all these structures, which is the likely cause of any warning on its trajectory's energy.", "known_errors": ["Against 15 barriers of small molecules on Ru, Rh, Ir and NiAl, derived from measurements (three are those of functionals that match molecular beams, one of them RPBE), the mean absolute error was 0.41 eV (46% of the mean size) in rev-vdW-DF2, 0.50 (55%) in r²SCAN+rVV10, 0.35 (39%) in optB88-vdW and 0.16 (18%) in RPBE. On average rev-vdW-DF2 put the 7 from the gas 0.56 eV (77%) too low, the 5 splittings on the surface 0.29 eV (31%) too low and the 3 recombinations 0.28 eV (22%) too high. In rev-vdW-DF2, 29 differences between them of over 0.2 eV (0.87 on average) were 58% off, and 86% had the right sign. So rev-vdW-DF2 missed our pass mark (0.2 eV and 25%, with differences under 50% off and 85% right in sign). RPBE met it. Trends between faces are barely tested. No measured case had a halogen, a precursor or a large ligand, or was on Mo or a silicide.", "A random 162 steps were searched again on PET-MAD alone, about three times as hard and from another seed. In rev-vdW-DF2 its top was over 0.1 eV lower (about 14% of a typical barrier) in 24, and that much higher in 11. Only 10 of the lower ones were converged saddles that lead to the products, and those were at most 0.5 eV lower.", "As a test of the program alone, VASP made r²SCAN+rVV10 single points on the same structures for 1099 steps of smaller fragments without spin. Its barriers differed from our DFT code's by a mean 0.004 eV (0.6% of their mean size), and by at most 0.03."], "outcome": "The top is a saddle that was converged on DFT's forces, with a negative curvature along its mode. DFT relaxations from its two sides gave the structures before and after it. Those could stop at 0.05 eV/Å, so either may be a shelf and no true minimum.", "top_above_the_reactants_eV": {"rev-vdW-DF2": 0.83, "r²SCAN+rVV10": 0.85, "optB88-vdW": 0.96, "RPBE": 1.01, "range": "0.18 eV, 20% of their mean size (0.13 eV without RPBE)"}, "reaction_energy_eV": {"rev-vdW-DF2": 0.23, "r²SCAN+rVV10": 0.18, "optB88-vdW": 0.36, "RPBE": 0.39, "range": "0.21 eV, 72% of their mean size (0.18 eV without RPBE)", "signs": "agree"}, "rates": {"about": "By transition-state theory, at kT/h over the highest in free energy of the top and the two sides, with no tunnelling, diffusion or count of equivalent paths. Where two fragments meet, a constant is per site, and is to be multiplied by both coverages. The adsorbate's atoms vibrate harmonically on a rigid slab, with imaginary modes and those under 50 cm⁻¹ raised to that, which understates the entropy of what is loosely bound.", "°C": [200, 300, 400], "forward": {"rev-vdW-DF2_zero_point_change_to_the_top_eV": -0.21, "rev-vdW-DF2_prefactor_over_the_top_at_300_°C_per_s": "6.6e+12", "log10_rate_constant_per_s": {"rev-vdW-DF2": [6.1, 7.4, 8.2], "r²SCAN+rVV10": [5.9, 7.2, 8.1], "optB88-vdW": [4.8, 6.3, 7.3], "RPBE": [4.3, 5.8, 6.9], "range": [1.8, 1.6, 1.3], "range_without_RPBE": [1.3, 1.1, 0.9]}}, "backward": {"rev-vdW-DF2_zero_point_change_to_the_top_eV": -0.02, "rev-vdW-DF2_prefactor_over_the_top_at_300_°C_per_s": "1.1e+13", "log10_rate_constant_per_s": {"rev-vdW-DF2": [6.7, 7.9, 8.7], "r²SCAN+rVV10": [6.0, 7.3, 8.2], "optB88-vdW": [6.9, 8.0, 8.8], "RPBE": [6.7, 7.8, 8.6], "range": [0.9, 0.7, 0.6], "range_without_RPBE": [0.9, 0.7, 0.6]}}}, "in_rev-vdW-DF2": {"apart": {"cyclo[C(CHC)CHCHCHCHCH]*": "C to 4 Ru; C to 1 Ru (×7)", "cyclo[C(CHC)CHCCHCHCH]*": "C to 4 Ru; C to 1 Ru (×5); C to 2 Ru (×2)", "H*": "H to 3 Ru"}, "along_the_path": {"before": {"eV_against_the_top_on_the_structures_mesh": -0.56, "parting_C11–H12_Å": 1.12, "bonded": "C to 4 Ru; C to 1 Ru (×6); C to 2 Ru"}, "top": {"eV_against_the_top_on_the_structures_mesh": 0.0, "parting_C11–H12_Å": 1.64, "bonded": "C to 4 Ru; C to 1 Ru (×5); C to 2 Ru (×2); H to 1 Ru"}, "after": {"eV_against_the_top_on_the_structures_mesh": -0.27, "parting_C11–H12_Å": 2.47, "bonded": "C to 4 Ru; C to 1 Ru (×5); C to 2 Ru (×2); H to 1 Ru"}}, "at_the_top": {"bonds_to_the_slab_Å": {"C1–Ru(s)": [2.12, 2.13, 2.21, 2.21], "C2–Ru(s)": [2.2], "C4–Ru(s)": [2.44], "C5–Ru(s)": [2.24], "C7–Ru(s)": [2.21], "C9–Ru(s)": [2.23, 2.49], "C11–Ru(s)": [2.08, 2.19], "H12–Ru(s)": [1.68], "C13–Ru(s)": [2.15]}, "own_bonds_Å": {"C1–C2": 1.45, "C2–C4": 1.5, "C4–C5": 1.43, "C5–C7": 1.47, "C7–C9": 1.45, "C9–C11": 1.47, "C4–C13": 1.47, "C11–C13": 1.45}, "bader_charge_e": -1.21, "bader_charges_e": {"C1": -0.55, "C2": -0.1, "C4": -0.05, "C5": -0.11, "C7": -0.11, "C9": -0.16, "C11": -0.21, "C13": -0.11}, "work_function_eV": {"clean": 5.2, "with_it": 4.35}, "d_band_centre_of_the_bonded_atoms_when_clean_eV": -1.38, "largest_move_of_a_slab_atom_Å": 0.2, "wavenumbers_cm-1": "866i 150 188 225 315 341 364 384 435 444 460 476 490 521 555 612 628 707 746 756 785 810 838 920 935 953 1077 1083 1105 1169 1223 1257 1281 1300 1349 1394 1741 2772 3016 3034 3051 3065", "structure_Å": "C1 0.00 0.00 0.97; C2 -0.93 0.47 1.97; H3 -0.71 1.20 2.76; C4 -2.17 -0.38 2.04; C5 -2.04 -1.81 2.11; H6 -1.16 -2.22 2.61; C7 -3.22 -2.66 1.97; H8 -3.19 -3.65 2.43; C9 -4.52 -2.09 1.67; H10 -5.41 -2.62 2.06; C11 -4.62 -0.63 1.48; H12 -6.11 -0.07 1.86; C13 -3.50 0.21 1.86; H14 -3.65 1.25 2.16; Ru(s) 1.34 -1.32 -0.19; Ru(s) 1.35 1.30 -0.20; Ru(s) -1.26 1.42 0.01; Ru(s) -1.25 -1.45 0.05; Ru(s) -3.54 -2.78 -0.22; Ru(s) -6.25 -2.75 0.01; Ru(s) -3.52 0.03 -0.29; Ru(s) -6.11 0.01 0.18"}}, "run_times": ["a search for a fragment's poses with the learned potential PET-MAD (70 atoms): 525 s on 16 vCPUs (AMD EPYC).", "a search for a step's saddles with the learned potential PET-MAD (70 atoms): 308 s on 16 vCPUs (Intel Xeon).", "rev-vdW-DF2 search for a saddle and its ends in our DFT code, with the learned potential PET-MAD choosing the steps (70 atoms): 268 s on 16 vCPUs (AMD EPYC).", "rev-vdW-DF2 relaxation of a slab in our DFT code (56 atoms): 27 s on 16 vCPUs (AMD EPYC).", "rev-vdW-DF2 single point on a slab in our DFT code, with a search for lower electronic states, 3 runs (56 to 70 atoms): 19 to 218 s each on 16 vCPUs (AMD EPYC).", "r²SCAN+rVV10 single point on a slab in our DFT code, with a search for lower electronic states, 2 runs (56 to 70 atoms): 134 to 180 s each on 16 vCPUs (AMD EPYC, Intel Xeon).", "optB88-vdW single point on a slab in our DFT code, with a search for lower electronic states, 2 runs (56 to 70 atoms): 45 to 48 s each on 16 vCPUs (AMD EPYC, Intel Xeon).", "RPBE single point on a slab in our DFT code, with a search for lower electronic states, 2 runs (56 to 70 atoms): 29 to 65 s each on 16 vCPUs (AMD EPYC, Intel Xeon).", "searches for saddles and their ends with a learned potential, and not DFT (70 atoms): 8 s on one shared H100.", "rev-vdW-DF2 force constants of an adsorbate by finite differences in our DFT code, 3 runs (70 atoms): 298 to 419 s each on 16 vCPUs (AMD EPYC)."]}